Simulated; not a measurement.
{"formula": "Sr6InCr(BO3)6", "space_group": "R-3", "property": "Bader charges", "method": {"name": "r²SCAN+U (U = 1 eV on Cr), with Bader's analysis of the density", "program": "our DFT code", "known_error": "In our tests on over 100 crystals, our DFT code's and VASP's mean charges of an element differed by 0.01 e in the median, and by about 0.3 e at most, in perchlorates, where our DFT code's match a calculation with all the electrons."}, "notes": ["Sites are numbered by element in the order of the structure's list, and are given only where an element's atoms differ by 0.05 e or more.", "A Bader charge is not an oxidation state: in a salt it's usually smaller, and in an alloy it also counts how the atoms share the space.", "Our own script averages the atoms' charges, and gives any maximum of the density on a bond between two like atoms of a non-metal or metalloid to those atoms.", "The remaining notes are on the crystal's structure and ground state.", "In our tests on oxides, the gap in r²SCAN with a U missed measured ones by 0.5 eV on average, and was about as often too wide as too narrow.", "r²SCAN+U can choose the wrong magnetic order, or give one to a crystal that really has none."], "caution": "The crystal's structure or ground state is in some doubt; see the notes after the results.", "values": {"mean_charges_e": {"Sr": 1.65, "In": 2.03, "Cr": 1.92, "B": 2.39, "O": -1.57}, "charges_of_unlike_sites_e": {"O1": -1.61, "O2": -1.55, "O3": -1.54}, "mean_basin_volumes_Å3": {"Sr": 16.2, "In": 11.5, "Cr": 7.7, "B": 1.5, "O": 14.4}}, "structure": {"cell": {"a": 12.094, "c": 9.094}, "sites": [["Sr", "18f", 0.0408, 0.472, 0.3051], ["In", "3a", 0, 0, 0], ["Cr", "3b", 0, 0, 0.5], ["B", "18f", 0.0562, 0.1893, 0.2378], ["O", "18f", 0.0092, 0.2638, 0.1877], ["O", "18f", 0.0287, 0.8738, 0.1464], ["O", "18f", 0.0453, 0.1575, 0.3855]], "relaxed_in": "r²SCAN+U (U = 1 eV on Cr)", "starting_structure": "a calculated one from the Materials Cloud three-dimensional crystals database, as copied in the data set Massive Atomic Diversity"}, "ground_state": {"method": "r²SCAN+U", "program": "our DFT code", "energy_above_hull_meV_per_atom": 0, "magnetic_order": "ferromagnetic", "kind_of_order_is_decided_in_this_method": false}, "notes_on_the_results": {"notes": ["The remaining notes are on the crystal's structure and ground state.", "The magnetic order is undecided, since the lowest states are too close to rank with confidence. The spins lie 7.6 Å or more apart and hardly couple, so they would be paramagnetic at all but the lowest temperatures."]}, "run_times": {"this_property": ["Our DFT code, r²SCAN+U single point with Bader charges (32 atoms, 128 k-points, spin-polarised): 55 s on 16 vCPUs (Intel Xeon)."]}}